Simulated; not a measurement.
{"property": "adsorption energy", "adsorbate": "N2", "adsorbate_name": "nitrogen", "adsorbate_formula": "N2", "surface": "TiN(111), with a full layer of NH in the places of the next N", "series": ["Adsorption of light diatomic gases on TiN(111), with a full layer of NH in the places of the next N, changing the molecule", "Adsorption of N2 on NHx-ended nitrides, changing the nitride", "Adsorption of N2 on TiN(111), changing how the surface is ended"], "definition": "The energy of the slab with one adsorbate, less those of the relaxed clean slab and the free adsorbate, so that a negative one means binding. It has no zero-point, thermal or spin–orbit term.", "method": "Plane-wave PAW DFT, with a dipole correction and Gaussian smearing of 0.2 eV, extrapolated to none. r²SCAN+rVV10 relaxed the slabs at a cutoff of 570 eV with a shifted 2×2 mesh, and their energies are single points with a shifted 3×3 mesh. rev-vdW-DF2 and vdW-DF2 each relaxed the lowest structure and its references again, with no search of its own (so a looser form may be lower in it) and with the slab scaled to its own lattice, at 510 eV (570 for vdW-DF2). The free adsorbate is in a box, at Γ with 0.01 eV of smearing. The DFT code's cutoffs are the middle of a smooth edge, and its single points have its search for lower electronic states. The slab's runs have no spin.", "slab": "The slab was cut from the bulk crystal, with 7 atomic layers, of which 4 are Ti. The lowest 3 are held at the bulk's places. A held layer of O covers its back. Its cell has 48 Ti, 48 N, 12 H and 12 O, and one adsorbate on one side, which is 1.08 per nm².", "search": "The learned potential PET-MAD with D3 and another learned potential proposed poses from 208 starts and 24 further moves. DFT took a few steps in 10 trials, and went on to relax 4. The search was for the whole molecule, and didn't look for its reactions, whose products may lie much lower. Starts were put in contact, so a barrier may lie between the gas and a structure here.", "known_errors": "This sort of face wasn't checked against measurements. On others r²SCAN+rVV10 mostly bound small adsorbates too strongly, with mean errors of 23% for atoms, radicals and CO on bare metals, 31% for other molecules there and 41% on bare conducting compounds. Against the RPA on its own structures, on Cu, Ru, Mo and TiN, r²SCAN+rVV10 bound molecules more strongly by 0.42 eV on average (44%, in 38 cases), and atoms and radicals by 0.45 eV (12%, in 17). rev-vdW-DF2 did so by 21% and 13%. In 70 random cases, two searches that were at least as thorough as this one differed by over 0.05 eV in five (by up to 1.2 eV, or about 50%), and in a sixth only one of them found a minimum with the molecule whole. So a lower structure is missed in a few per cent or more. In 25 cases, 1.3 to 2 times the area moved the energy by 0.02 eV on average (1%), and 0.19 at most. On ten metallic faces two more held layers moved CO's and O's energies by 0.06 eV on average (2%), and by 0.13 at most.", "notes": ["The full, ordered layer is an idealised ending."], "adsorption_energy_eV": {"r²SCAN+rVV10": -0.12, "rev-vdW-DF2": -0.1, "vdW-DF2": -0.13}, "agreement": "The 3 functionals agree on the sign. They span 0.03 eV, or 25% of r²SCAN+rVV10's value.", "in_r²SCAN+rVV10": {"geometry": {"about": "A bond here is a distance within 0.4 Å of the sum of two covalent radii, or 0.3 Å with H.", "binding": "No atom of it is within bonding distance of the surface, and it has no ordinary hydrogen bond.", "pair_that_comes_nearest_to_a_bond_ang": {"adsorbate N to surface H": 2.56}, "height_of_its_lowest_N_over_the_outermost_N_ang": 3.2, "its_most_changed_bonds_free_and_adsorbed_ang": {"N–N": [[1.092, 1.094]]}, "largest_move_in_the_slab_but_for_H_ang": {"Ti": 0.01}, "shortest_distance_to_its_periodic_images_ang": 9.4}, "parts_of_the_energy_eV": {"straining_the_slab": 0.0, "straining_the_adsorbate": 0.0, "joining_the_two_in_those_shapes": -0.12}, "rVV10's_term_within_the_whole_eV": -0.09, "bader_charges_e": {"net_on_the_adsorbate's_atoms": -0.02}, "dipole_of_the_free_adsorbate_debye": 0.0, "work_function_clean_and_covered_eV": [2.49, 2.52], "vibrations": {"about": "Harmonic and unscaled. The slab is fixed. Modes against the surface are rough, and those under 100 cm⁻¹ aren't listed.", "free_per_cm": [2430], "adsorbed_per_cm": [2398], "change_of_zero_point_energy_on_adsorption_eV": 0.01}, "structure": {"about": "In Å, from the slab's nearest atom, with z along the outward normal.", "cell_ang": [[10.347, 0.0, 0.0], [-5.174, 8.961, 0.0], [0.0, 0.0, 27.0]], "adsorbate": ["N -1.30 -0.28 2.19", "N -2.26 0.24 2.19"], "nearest_atoms_of_the_slab": ["H 0.00 0.00 0.00", "H -2.65 1.53 0.00", "H -2.64 -1.51 0.00", "N -0.03 0.03 -1.01", "N -2.62 1.52 -1.01", "N -2.62 -1.47 -1.01", "H -5.21 0.02 0.00", "H -0.03 -2.97 0.00", "H -0.03 3.00 0.00", "Ti -1.75 0.03 -2.07"]}}, "as_the_other_functionals_relaxed_it": {"rev-vdW-DF2": {"lattice_longer_by_percent": 0.1, "distance_from_its_N_to_H_ang": 2.56}, "vdW-DF2": {"lattice_longer_by_percent": 2.5, "distance_from_its_N_to_H_ang": 2.58}}, "orbital_levels_from_the_vacuum_eV": {"about": "An empty level within 1.2 eV of the vacuum is left out.", "r²SCAN+rVV10": {"free_adsorbate": {"highest_filled": -10.7, "lowest_empty": -1.54}}}, "runs_below": "They are those on the slab with its adsorbate, and any that ran out of memory. The references' had like inputs, and are left out with their warnings. The first steps were stopped after six on purpose, which the DFT code can call a failure.", "run_times": ["relaxations with a learned potential, and not DFT (122 atoms): 29 s on one shared H100.", "search for poses with the learned potential PET-MAD-S 1.6.0 and D3 (122 atoms): 858 s on 16 vCPUs (AMD EPYC).", "r²SCAN+rVV10 first steps from several poses in the DFT code, 3 runs (122 atoms): 353 to 875 s each on 8 vCPUs (AMD EPYC).", "r²SCAN+rVV10 relaxation, 4 runs (122 atoms): 89 to 216 s each on 8 vCPUs (AMD EPYC).", "r²SCAN+rVV10 forces at displaced structures, for vibrations, in the DFT code (122 atoms): 826 s on 8 vCPUs (AMD EPYC).", "r²SCAN+rVV10 single point, 3 runs (122 atoms): 416 to 677 s each on 8 vCPUs (AMD EPYC).", "rev-vdW-DF2 relaxation (122 atoms): 432 s on 8 vCPUs (AMD EPYC).", "rev-vdW-DF2 single point (122 atoms): 166 s on 8 vCPUs (AMD EPYC).", "vdW-DF2 relaxation (122 atoms): 299 s on 8 vCPUs (AMD EPYC).", "vdW-DF2 single point (122 atoms): 165 s on 8 vCPUs (AMD EPYC)."]}